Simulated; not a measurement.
{"formula": "SrZnAs2", "space_group": "I4/mmm", "property": "electric field gradients and quadrupole couplings", "method": {"name": "r²SCAN", "program": "dft", "known_error": "In our tests on 74 crystals, 83 quadrupole couplings of various elements lay typically 10% from the measured ones, and within 25% four times in five, though small ones can be far off."}, "notes": ["The gradients are for atoms at rest. Vzz is the tensor's principal value of largest size. A coupling is the size of eQVzz/h, for the isotope's tabulated quadrupole moment Q (Stone, IAEA, INDC(NDS)-0833, 2021). A site's number counts its element's sites in the structure's order."], "caution": "Some of these results are doubtful; see the notes after them.", "values": {"sites": {"Sr": {"Vzz_1e21_V_per_m2": -0.55, "asymmetry": 0.0, "isotope": "87Sr", "quadrupole_coupling_size_MHz": 4.07, "highest_NQR_line_MHz": 0.679}, "Zn": {"Vzz_1e21_V_per_m2": -0.98, "asymmetry": 0.0, "isotope": "67Zn", "quadrupole_coupling_size_MHz": 2.89, "highest_NQR_line_MHz": 0.866}, "As1": {"Vzz_1e21_V_per_m2": -37.2, "asymmetry": 0.21, "Vzz_axis": "along c", "isotope": "75As", "quadrupole_coupling_size_MHz": 280, "highest_NQR_line_MHz": 141}, "As2": {"Vzz_1e21_V_per_m2": 1.86, "asymmetry": 0.0, "Vzz_axis": "along c", "isotope": "75As", "quadrupole_coupling_size_MHz": 14.0, "highest_NQR_line_MHz": 6.98}}}, "structure": {"cell": {"a": 4.044, "c": 22.342}, "sites": [["Sr", "4e", 0, 0, 0.1104], ["Zn", "4d", 0, 0.5, 0.25], ["As", "4c", 0, 0.5, 0], ["As", "4e", 0, 0, 0.3197]], "relaxed_in": "r²SCAN", "starting_structure": "a calculated one from the Alexandria database"}, "ground_state": {"method": "r²SCAN", "program": "dft", "energy_above_hull_meV_per_atom": 54, "magnetic_order": "none"}, "notes_on_the_results": {"notes": ["By Löwdin's projections, As1's p orbital along the axis of Vzz holds 1.52 electrons, and the two across it 0.97 each on average; As2's p orbital along the axis of Vzz holds 1.48 electrons, and the two across it 1.47 each on average. These counts move charge from anions to cations, so they compare only between sites with like neighbours, and to about 0.03 electron. In our tests such counts followed large changes of a gradient, but not always those of about 10%.", "At Sr and Zn, a coarser mesh of k-points may change the gradient by up to a quarter, or by 0.04 × 10²¹ V/m² where it is small.", "The remaining notes are on the crystal's structure and ground state.", "Another structure of this formula, one built by analogy in space group Pnma, lies 31 meV per atom below the crystal."]}, "run_times": {"this_property": ["r²SCAN single point with electric field gradients (8 atoms, 2,304 k-points): 12 s on 16 vCPUs (AMD EPYC).", "r²SCAN single point with electric field gradients (8 atoms, 1,024 k-points): 28 s on 4 vCPUs (AMD EPYC).", "r²SCAN single point (8 atoms, 576 k-points): 27 s on 4 vCPUs (Intel Xeon).", "Together these used 6.9 vCPU-minutes."]}}